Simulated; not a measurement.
{"formula": "YAlO3", "space_group": "P6_3/mmc", "property": "the gap and the moments in HISS, a hybrid with two range separations", "method": {"name": "a middle-range hybrid, starting from the crystal as relaxed in r²SCAN", "program": "dft", "run_in": "HISS", "in_general": "HISS has exact exchange only at middle range (Lucero et al., 2012). Spin–orbit coupling and zero-point motion are left out. Allowing for those, in our tests it usually beat HSE06 in main-group semiconductors above 1.5 eV (tetrahedral ones mostly within 0.3), copper and silver halides, and wide-gap ionic crystals, though there it stays too narrow. Narrower gaps were too wide, and transition-metal oxides' by up to 3 eV. The DFT code gives the levels and the moments, and our own scripts find the band edges among them.", "caveats": ["The authors of HISS fitted its three parameters partly to the band gaps of a small set of solids, and this crystal may have been among them.", "This hexagonal YAlO₃ follows an early report. A later study finds that compound to hold carbonate."]}, "notes": ["The DFT code calculated the crystal as relaxed in r²SCAN, with no atom moved, in HISS, which has exact exchange only at middle range, on PBE: at most 36%, where two electrons are 0.8 Å apart, and none where they meet or are far apart."], "values": {"band_gap_by_HISS_in_eV": 6.37, "excess_of_the_least_direct_gap_over_the_band_gap_by_HISS_in_eV": 0.37}, "structure": {"cell": {"a": 3.456, "c": 11.365}, "sites": [["Y", "2a", 0, 0, 0], ["Al", "2c", "1/3", "2/3", 0.25], ["O", "2b", 0, 0, 0.25], ["O", "4f", "1/3", "2/3", 0.0916]], "relaxed_in": "r²SCAN", "starting_structure": "a calculated one from the Materials Project"}, "notes_on_the_results": {"notes": ["Band gap (HISS): 6.37 eV, indirect, from K to Γ. The least direct gap is 6.73 eV, at Γ. r²SCAN's own gap is 4.37 eV, and its least direct gap is 4.70 eV."]}, "run_times": {"this_calculation": ["HISS single point with band energies (10 atoms, 72 k-points, bands at 1 k-point): 14 s on 16 vCPUs (AMD EPYC)."]}}